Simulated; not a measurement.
{"formula": "FeNi3", "space_group": "Pm-3m", "property": "relaxed structure and ground state", "method": {"name": "revPBE+D3", "program": "dft", "in_general": "The crystal is relaxed with density functional theory in a plane-wave PAW code, using revPBE+D3, with spin. That is revPBE, a GGA functional, with the D3(BJ) correction for dispersion forces. DFT starts from a learned potential's guess (PET-MAD or PET-OMat) where that lies near the starting structure, and from the starting structure too where the guess goes far. A few collinear magnetic orders are tried wherever a moment survives, and the relaxation keeps the starting symmetry unless such an order lowers it. All this is at 0 K, for perfectly ordered crystals, without zero-point energy, spin–orbit coupling or a Hubbard U."}, "values": {"volume_Å3_per_atom": 10.67, "density_g_per_cm3": 9.03, "formation_energy_eV_per_atom": -0.08, "band_gap_eV": 0.0, "magnetic_order": "ferromagnetic", "net_spin_moment_μB_per_formula_unit": 4.79, "largest_atomic_spin_moment_μB": 2.88}, "structure": {"cell": {"a": 3.494}, "sites": [["Fe", "1a", 0, 0, 0], ["Ni", "3c", 0, 0.5, 0.5]], "relaxed_in": "revPBE+D3", "starting_structure": "a measured one from the Crystallography Open Database", "before_relaxation": {"space_group": "Pm-3m", "cell": {"a": 3.545}, "sites": [["Fe", "1a", 0, 0, 0], ["Ni", "3c", 0, 0.5, 0.5]]}}, "measured": ["Measured at an unlisted temperature: a = 3.545 Å (Ahmed and Bevan, Mineralogical Magazine, 1981; COD 9013941). The relaxed volume is 4.2% smaller."], "notes_on_the_results": {"notes": ["Relaxed FeNi₃: space group Pm-3m, 4 atoms in the primitive cell, 10.67 Å³ per atom, 9.03 g/cm³", "Neighbours: Fe has 12 Ni at 2.47 Å [cuboctahedron]. Ni has 4 Fe at 2.47 Å and 8 Ni at 2.47 Å [cuboctahedron]. The shortest Fe–Fe distance is 3.49 Å.", "Formation energy: −0.080 eV per atom, from ferromagnetic bcc Fe (space group Im-3m) and ferromagnetic fcc Ni (space group Fm-3m).", "Magnetism: ferromagnetic, with a net moment of 4.79 μB per formula unit (μ₀M = 1.307 T). The moments within atomic spheres, whose radii are about 0.4 of each atom's shortest bond and so grow with it, are Fe 2.88, Ni 0.69 μB.", "This is the lowest state found from seven collinear starts. On the structure relaxed from parallel spins, rougher runs with fewer k-points give the states these energies in meV per Fe or Ni atom, by the share of Fe–Fe pairs that are opposed: parallel, 0; 1/6 at 3.49 Å, +36; 1/3 at 3.49 Å, +63; 2/3 at 3.49 Å, +68; all at 3.49 Å, +100. With each relaxed and with the full k-points, the best other state of short period lies 62 meV per Fe or Ni atom higher. An order that turns over less often, as with two layers up and two down, or unevenly, as with one spin in four, lies closer to parallel spins, at +36 meV per Fe or Ni atom in the rougher runs, but isn't counted as the best other state. The list leaves out the state without moments, which lies at +265.", "Band gap (revPBE+D3): none, so it is a metal. The density of states at the Fermi level, averaged over about 0.1 eV, is 0.75 per eV per atom. Its spin polarisation is 59%, in favour of the minority spin."]}, "run_times": {"this_calculation": ["revPBE+D3 single point, 11 runs: from 1 s (4 atoms, 686 k-points, light settings) to 36 s (8 atoms, 980 k-points, spin-polarised) on 4 vCPUs, summing to 93 s.", "revPBE+D3 relaxation, 2 runs (4 atoms, spin-polarised): 17 s (864 k-points, 5 steps) and 28 s (5,324 k-points, 4 steps) on 4 vCPUs (AMD EPYC).", "revPBE+D3 relaxation (8 atoms, 980 k-points, spin-polarised, 5 steps): 25 s on 16 vCPUs (AMD EPYC).", "revPBE+D3 single point with band energies (4 atoms, 5,324 k-points, bands at 176 k-points, spin-polarised): 17 s on 4 vCPUs (AMD EPYC).", "s-dftd3, D3 dispersion energies at several volumes (4 atoms): 1 s on 4 vCPUs (AMD EPYC).", "Together these used 17 vCPU-minutes."]}}